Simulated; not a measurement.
{"formula": "BiMgO(AsO4)", "space_group": "P-1", "property": "quasiparticle band gap", "method": {"name": "G₀W₀ from r²SCAN, without phonons or spin–orbit coupling, but for the values that name the coupling", "program": "dft", "known_error": "In our tests on nine simple compounds of Tl, Pb or Bi, G₀W₀ from r²SCAN was 0.3 eV too wide on average with spin–orbit coupling."}, "notes": ["For the gap with spin–orbit coupling, each band edge is moved as the coupling moves it in r²SCAN.", "Excitons absorb light below this gap: by some tens of meV in a covalent semiconductor, by up to several tenths of an eV in an oxide, and by 1 to 4 eV where molecular ions or separate groups, such as NO₂⁻ or VO₄³⁻, hold them.", "The DFT code gives the quasiparticle levels, and our own scripts extrapolate them in plane waves and k-points and interpolate them onto a denser mesh of k-points.", "Coordinates of k are in the reciprocal axes of the conventional cell."], "values": {"band_gap_eV": 5.73, "gap_type": "indirect", "valence_top_at": "near k = (−0.26, 0.1, 0.23)", "conduction_bottom_at": "near k = (0, 0.2, 0.4)", "least_direct_gap_eV": 5.89, "least_direct_gap_at": "zone-boundary point k = (0, 0, 0.5)", "numerical_error_eV": 0.09, "quasiparticle_weight_at_valence_top": 0.79, "quasiparticle_weight_at_conduction_bottom": 0.83, "gap_between_the_same_states_in_r²SCAN_eV": 4.07, "gap_between_the_same_states_with_bare_exchange_eV": 11.8, "band_gap_with_spin_orbit_eV": 5.44, "least_direct_gap_with_spin_orbit_eV": 5.6}, "structure": {"cell": {"a": 5.29, "b": 6.764, "c": 6.868, "alpha": 110.81, "beta": 107.95, "gamma": 95.86}, "sites": [["Bi", "2i", 0.0921, 0.2609, 0.0321], ["Mg", "2i", 0.331, 0.8656, 0.7295], ["As", "2i", 0.3425, 0.3161, 0.6127], ["O", "2i", 0.0814, 0.2751, 0.3742], ["O", "2i", 0.234, 0.1549, 0.7258], ["O", "2i", 0.2688, 0.9998, 0.0477], ["O", "2i", 0.3721, 0.7394, 0.4277], ["O", "2i", 0.4181, 0.5832, 0.7921]], "relaxed_in": "r²SCAN", "starting_structure": "a guess, made by putting other elements into another crystal's structure, and relaxing or resizing it with learned potentials"}, "ground_state": {"method": "r²SCAN", "program": "dft", "energy_above_hull_meV_per_atom": 0, "band_gap_eV": 4.07, "band_gap_with_spin_orbit_eV": 3.78, "magnetic_order": "none"}, "notes_on_the_results": {"notes": ["On 36 k-points, with the screening and the empty bands cut off at 100 eV, G₀W₀'s gap is an unconverged 5.40 eV. Extrapolating the mesh, from 16 and 36 points, changes that by −0.01 eV. Extrapolating the basis, by runs with harder PAW files and cutoffs of up to 260 eV on a coarser mesh, and by a remainder that is fitted to higher cutoffs in small cells, changes it by +0.34 eV. An edge lies between the mesh's points, where the correction is interpolated. The numerical error is about ±0.09 eV, mostly from the basis."]}, "run_times": {"this_property": ["G₀W₀@r²SCAN quasiparticle energies with their ground state, 3 runs (16 atoms): from 15 s (16 k-points, 552 bands, 100 eV screening cutoff) to 25 s (4 k-points, 2,098 bands, 260 eV screening cutoff) on 16 vCPUs, summing to 59 s.", "G₀W₀@r²SCAN quasiparticle energies with their ground state, 3 runs (16 atoms, 4 k-points): from 16 s (552 bands, 100 eV screening cutoff) to 71 s (1,099 bands, 165 eV screening cutoff) on 4 vCPUs (Intel Xeon), summing to 1.9 min.", "r²SCAN single point with band energies, 2 runs (16 atoms, 48 k-points): 13 s (bands at 4 k-points) and 16 s (bands at 20 k-points) on 4 vCPUs (Intel Xeon).", "r²SCAN+SOC single point with band energies (16 atoms, 48 k-points, with a search for the band edges over many further k-points): 14 s on 16 vCPUs (AMD EPYC).", "Together these used 29 vCPU-minutes."]}}